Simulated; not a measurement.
{"series": "Permittivity and gap: perovskite CaTiO₃ with 1 Na for Ca and 1 M for Ti in 8 formula units, with its cations in a quasi-random order, stress-free", "what_changes": "M", "about": "These values are gathered from the members' own records, and the series may have further members that aren't given here. A pair of members is compared in the methods that have both. The methods disagree on it if two put it in opposite orders, each by more than any stated margin, and it's otherwise too close to tell if one is within that margin. Signs are counted likewise. A percentage is null where the mean size is within the margin. Agreement between methods doesn't show that they're right.", "quantities": [{"quantity": "1000 over the mean static permittivity", "methods_and_checks": ["DFT in VASP at 0 K, in small ordered cells, from structures that the learned potential PET-MAD proposed. Each functional has its own relaxations. A ferroelectric cell's permittivity is that of one frozen domain. So a dopant or strain that makes it more polar can lower it here, and yet raise it at room temperature, by bringing the Curie point nearer. No such permittivity has a check against measurements. Of the checks against measurements that bear on such cells, r²SCAN+rVV10 passed 2 and missed 3, as the members' records say. It missed the check of changes with doping and alloying. A doped cell is one arrangement in one shape of cell, either of which can decide the sign of a change. Undoped CaTiO₃'s permittivity in r²SCAN+rVV10 is about 290 to 590 along its axes, against a measured 170 at room temperature (quoted by Železný and others)."], "members": [{"member": "Nb", "note": "By formal charges, its ions' shifts give a polarisation in µC/cm² of 12 in r²SCAN+rVV10, 13.2 in PBEsol and 9.2 in the LDA. Its own record lists a doubt.", "r²SCAN+rVV10": 4.9, "PBEsol": 4.7, "LDA": 6.2}, {"member": "Ta", "note": "Its own record lists a doubt.", "LDA": 6.3}]}, {"quantity": "the permittivity between fields of ±1 MV/cm along the most polarisable axis", "methods_and_checks": ["DFT in VASP at 0 K, in small ordered cells, from structures that the learned potential PET-MAD proposed. Each functional has its own relaxations. Of the checks against measurements that bear on such cells, r²SCAN+rVV10 passed none and missed 1, as the members' records say. A doped cell is one arrangement in one shape of cell, either of which can decide the sign of a change."], "members": [{"member": "Nb", "note": "The field switches it in r²SCAN+rVV10 and PBEsol. Its own record lists a doubt.", "r²SCAN+rVV10": 162.0, "PBEsol": 172.0, "LDA": 136.0}, {"member": "Ta", "note": "The field switches it in PBEsol. Its own record lists a doubt.", "LDA": 132.0}]}, {"quantity": "the gap, in eV", "methods_and_checks": ["DFT in VASP at 0 K, in small ordered cells, from structures that the learned potential PET-MAD proposed. Each functional has its own relaxations, but for the hybrids and any G₀W₀, which are on the r²SCAN+rVV10 structures. Of the checks against measurements that bear on such cells, HSE06 passed 1 and missed none, as the members' records say. A doped cell is one arrangement in one shape of cell, either of which can decide the sign of a change."], "members": [{"member": "Nb", "note": "Its own record lists a doubt.", "r²SCAN+rVV10": 2.82, "PBEsol": 2.45, "LDA": 2.44, "HSE06": 3.97, "dielectric-dependent hybrid": 3.93}, {"member": "Ta", "note": "Its own record lists a doubt.", "r²SCAN+rVV10": 2.88, "PBEsol": 2.5, "LDA": 2.48, "HSE06": 4.05, "dielectric-dependent hybrid": 4.02}], "agreement": {"margin": 0.02, "all methods": {"on_each_member's_sign": {"agree": 2, "disagree": 0}, "on_each_pair's_order": {"agree": 1, "disagree": 0}}, "PBEsol against r²SCAN+rVV10": {"on_each_member's_sign": {"agree": 2, "disagree": 0}, "on_each_pair's_order": {"agree": 1, "disagree": 0}, "mean_difference": -0.375, "mean_absolute_difference_as_percent_of_the_mean_size": 13.2, "mean_absolute_difference_in_changes_between_members_as_percent_of_their_mean_size": 16.7}, "LDA against r²SCAN+rVV10": {"on_each_member's_sign": {"agree": 2, "disagree": 0}, "on_each_pair's_order": {"agree": 1, "disagree": 0}, "mean_difference": -0.39, "mean_absolute_difference_as_percent_of_the_mean_size": 13.7, "mean_absolute_difference_in_changes_between_members_as_percent_of_their_mean_size": 33.3}, "HSE06 against r²SCAN+rVV10": {"on_each_member's_sign": {"agree": 2, "disagree": 0}, "on_each_pair's_order": {"agree": 1, "disagree": 0}, "mean_difference": 1.16, "mean_absolute_difference_as_percent_of_the_mean_size": 40.7, "mean_absolute_difference_in_changes_between_members_as_percent_of_their_mean_size": 33.3}, "dielectric-dependent hybrid against r²SCAN+rVV10": {"on_each_member's_sign": {"agree": 2, "disagree": 0}, "on_each_pair's_order": {"agree": 1, "disagree": 0}, "mean_difference": 1.12, "mean_absolute_difference_as_percent_of_the_mean_size": 39.5, "mean_absolute_difference_in_changes_between_members_as_percent_of_their_mean_size": 50.0}}}]}